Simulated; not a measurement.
{"formula": "Sr2Ir2Zn3Ga", "space_group": "Cm", "property": "optical response and colour of a metal", "method": {"name": "r²SCAN", "program": "dft", "known_error": "In our tests on 21 metals, its reflectance near 633 nm missed the measured one by 4 percentage points in the median, but by 19 to 28 in copper, TiN and AuAl₂, and in an earlier test by 38 in VN."}, "notes": ["The spectrum is that of independent particles, without local fields or spin–orbit coupling. The free electrons' damping isn't calculated, but taken as 0.1 eV. The transitions between bands are smeared by 0.1 eV, and their lifetimes, which would smooth peaks and dips, are left out.", "A reflectance is a flat surface's at normal incidence, and the colour is that of its mirror reflection in daylight. They and ε are means over polarisations. The film is free-standing and has that mean ε, and the sunlight is AM1.5G. The sphere is far smaller than the wavelength, and a value for a range is a mean over photon energy.", "The lowest plasmon is taken as the first energy at which ε₁ rises through zero with an ε₂ under 2, or under 5 if that zero is sharp. The strongest peak of energy loss can lie far higher. Over 8 eV ε₁ often grazes zero, so the plasmon can be many eV wide, and another zero could have counted. Its energy hasn't been tested against measurement."], "structure": {"cell": {"a": 11.183, "b": 4.155, "c": 7.326, "beta": 90.46}, "sites": [["Sr", "2a", 0, 0, 0], ["Sr", "2a", 0.1105, 0, 0.5042], ["Ir", "2a", 0.2741, 0, 0.9934], ["Ir", "2a", 0.8326, 0, 0.5073], ["Zn", "2a", 0.376, 0, 0.3127], ["Zn", "2a", 0.3883, 0, 0.6875], ["Zn", "2a", 0.735, 0, 0.1929], ["Ga", "2a", 0.7267, 0, 0.8122]], "relaxed_in": "r²SCAN", "starting_structure": "a calculated one from the Open Quantum Materials Database"}, "values": {"unscreened_plasma_energy_of_free_electrons_eV": 3.7, "least_unscreened_plasma_energy_over_polarisations_eV": 2.35, "polarisation_of_plasmon_and_onset": "in the direction in which the crystal conducts best", "lowest_plasmon_eV": 11.69, "interband_onset_eV": null, "reflectance_percent": {"450 nm": 53, "550 nm": 58, "633 nm": 57, "650 nm": 57}, "permittivity_at_633_nm": {"ε1": -7.8, "ε2": 20}, "interband_ε2": {"0.5 eV": 59, "0.75 eV": 35, "1 eV": 28, "1.25 eV": 24, "1.5 eV": 23, "2 eV": 19, "3 eV": 9.0, "5 eV": 4.3}, "plasmonic_quality_−ε1/ε2_at_633_nm": 0.39, "colour_CIELAB": {"L*": 81, "a*": -2, "b*": 5, "C*": 5}, "sunlight_absorbed_by_an_opaque_piece_percent": 41, "daylight_through_a_10_nm_film_percent": 28, "width_of_hyperbolic_range_eV": 0.0, "absorption_of_a_small_sphere_in_water_um2_per_um3": {"400 to 700 nm": 19, "700 to 1350 nm": 6.6}, "mean_interband_ε2_from_800_to_2500_nm": 31}, "ground_state": {"method": "r²SCAN", "program": "dft", "energy_above_hull_meV_per_atom": 44, "magnetic_order": "none"}, "notes_on_the_results": {"notes": ["The free electrons' plasma energy is 3.70 eV (4.4 along c, 4.1 along b and 2.4 along a). The plasmon is given for light polarised in the direction in which the crystal conducts best. That polarisation's ε₁ first rises through zero at 6.21 eV, but with an ε₂ of 2.9 that is too damped to count as a plasmon. With such a loss a zero counts only if its width is under a fifth of its energy, and this one's width is 4.67 eV. The lowest zero that is sharp, or has little loss, is the plasmon at 11.69 eV.", "For light polarised in the direction in which the crystal conducts best, the ε₂ of the transitions between bands is already over 1 at 0.3 eV, the lowest energy that is looked at, so no onset is given. A clear window, in which it stays under 1 just above the plasmon, is looked for only where the plasmon lies under 5 eV.", "At 633 nm, by axis, ε is −16 + 32i along b, −9.7 + 20i along c and 1.8 + 9.1i along a. Depending on the polarisation, the reflectance runs from 37 to 71%, a contrast of 34 points.", "The absorption of a small sphere of it in water has no strong, clear peak between 0.5 and 5 eV, but rises to 88 μm² per μm³ by 5 eV. The sphere's plasmon needs ε₁ near −3.5 and a small ε₂.", "From 1.36 eV to 6.35 eV, ε₁ is negative for one polarisation and positive for another, and that is the widest of several such stretches. But to count as hyperbolic it has to be larger in size than ε₂ in both, and no such range is 0.05 eV wide. Within that stretch it comes nearest at 2.56 eV, where ε is −9.6 + 10i along b and 3.4 + 7.9i along a."]}, "run_times": {"this_property": ["r²SCAN single point with independent-particle optics (8 atoms, 384 k-points, 122 bands, k·p interpolation between the k-points): 3.2 min on 4 vCPUs (AMD EPYC)."]}}